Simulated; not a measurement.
{"formula": "C8H24O4P2S", "space_group": "P4_2/nmc", "property": "spin–orbit splittings at the band edges", "method": {"name": "r²SCAN with spin–orbit coupling", "program": "dft", "known_error": "In our tests on 11 semiconductors with no atom heavier than tellurium, r²SCAN's split-off energies were typically 5% under the measured ones (in Carrier and Wei, arXiv:cond-mat/0403409), while its gaps are usually too narrow, and its spin splittings have had only one test against measurement (Sakano et al., arXiv:1205.3005)."}, "notes": ["The bands, and so the gap, were made self-consistent with spin–orbit coupling, with no atom moved.", "The crystal has an inversion, which with time reversal keeps every level twofold, so no band's spins are split.", "The remaining notes are on the crystal's structure and ground state.", "In a crystal of molecules, the gap in r²SCAN+rVV10 was typically 35 to 45% narrower than by G₀W₀ in our tests."], "structure": {"origin_choice": 2, "cell": {"a": 7.274, "c": 12.026}, "sites": [["C", "8g", 0.25, 0.0579, 0.501], ["C", "8g", 0.25, 0.0483, 0.8233], ["H", "8g", 0.25, 0.0922, 0.7369], ["H", "8g", 0.25, 0.5718, 0.4553], ["H", "16h", 0.0312, 0.6264, 0.6605], ["H", "16h", 0.0731, 0.1277, 0.0532], ["P", "4d", 0.25, 0.25, 0.409], ["O", "8g", 0.25, 0.5824, 0.1784], ["S", "2a", 0.75, 0.25, 0.75]], "relaxed_in": "r²SCAN+rVV10", "starting_structure": "a measured one from the Crystallography Open Database"}, "values": {"r²SCAN_gap_without_the_coupling_eV": 4.63, "r²SCAN_gap_with_the_coupling_eV": 4.63, "valence_top_at": "M", "conduction_bottom_at": "Γ", "valence_spin_splitting_meV": 0, "valence_spin_splitting_coefficient_α_eV_Å": 0, "conduction_spin_splitting_meV": 0, "conduction_spin_splitting_coefficient_α_eV_Å": 0}, "ground_state": {"method": "r²SCAN+rVV10", "program": "dft", "energy_above_hull_meV_per_atom": 119, "magnetic_order": "none"}, "notes_on_the_results": {"notes": ["Without the coupling, neither edge is a threefold level that lies clear of the other bands, so no split-off energy is given.", "The remaining notes are on the crystal's structure and ground state.", "Its volume ends 6% smaller than in the measured structure from which it began. The calculation leaves out thermal and zero-point expansion."]}, "run_times": {"this_property": ["r²SCAN single point (78 atoms, 16 k-points): 19 s on 4 vCPUs (AMD EPYC).", "r²SCAN single point (78 atoms, 75 k-points): 9 s on 16 vCPUs (AMD EPYC).", "r²SCAN single point with band energies, 2 runs (78 atoms, 16 k-points): 8 s (bands at 6 k-points) and 17 s (bands at 29 k-points) on 16 vCPUs (AMD EPYC).", "r²SCAN+SOC single point with band energies (78 atoms, 16 k-points, with a search for the band edges over many further k-points): 25 s on 16 vCPUs (AMD EPYC).", "Together these used 17 vCPU-minutes."]}}